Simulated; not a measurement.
{"formula": "GaRuSbO6", "space_group": "P4_2nm", "property": "lattice thermal conductivity", "of": {"temperature_K": 600}, "method": {"name": "the phonons' Boltzmann equation with three-phonon, four-phonon and isotope scattering but none by spins, and wave-like tunnelling between branches, on forces from r²SCAN", "program": "The DFT code, phono3py 4.13 and FourPhonon 1.3, with our own scripts for the force constants", "known_error": "In our test of r²SCAN near 300 K on 44 crystals that are bonded in three dimensions, it lay typically 13% above single crystals' measured values and 50% above polycrystals', and one in ten was off by a factor of 2. None of those was a metal or a magnet, or held hydrogen."}, "notes": ["The conductivity is a mean over directions, for the perfect lattice as it is at 0 K, whether or not that survives to this temperature.", "The force constants were fitted to the forces in 40 randomly displaced supercells, with Born charges found by perturbation theory with PBEsol+U, on the crystal as relaxed in that, with a U of 3.5 eV on Ru.", "The forces are those of the antiferromagnetic state that was calculated, at 0 K. Heat that the spins carry is left out, and so is their scattering of phonons. That scattering would lower the lattice's part, above all where the spins are disordered. In our test at 300 K, MnF₂, MnO and MnTe, and NiO and Fe₂O₃ with a U, came out at 0.7 to 1.4 times their measured conductivities, but Cr₂O₃ at 3.4 times.", "The strongest bonds set the cubic forces' share, which says little of a loosely held atom.", "The carriers' medians are weighted by the heat that each mode carries, and that of the free path needn't be the product of the other two. These medians follow whichever modes still carry the heat, so more scattering can raise them.", "Branches are counted from the lowest at each wavevector.", "The phonons' mesh has 405 wavevectors, and a listed mode's share of the heat is that of all its equivalent wavevectors together. The modes nearest Γ also stand for the longer waves that the mesh misses, so their shares, and those of the lowest frequencies, depend on the mesh.", "Tunnelling between branches is in the conductivity, and is left out of the shares of the heat and of the medians.", "The crystal is taken as perfectly ordered, and any mixing of its elements on one kind of site, as in a solid solution, would usually lower the conductivity, and greatly if their masses differ widely.", "The heat capacity and the diffusivity too are the vibrations' alone.", "Wavevectors q are in the reciprocal axes of the conventional cell.", "The values leave out spin–orbit coupling.", "The remaining notes are on the crystal's structure and ground state.", "The magnetic orders were compared without spin–orbit coupling, which is strong on Ru, and can change which is lowest.", "r²SCAN can choose the wrong magnetic order, or give one to a crystal that really has none."], "caution": "The crystal's structure or ground state is in some doubt; see the notes after the results.", "values": {"conductivity_W_per_m_K": 13, "conductivity_by_axis_W_per_m_K": {"a": 12, "b": 12, "c": 15}, "isotopically_pure_conductivity_W_per_m_K": 13, "conductivity_in_100_nm_grains_W_per_m_K": 8.7, "conductivity_by_axis_within_one_100_nm_grain_W_per_m_K": {"a": 8.1, "b": 8.1, "c": 10}, "frequency_below_which_heat_is_carried_in_100_nm_grains_cm-1": {"50%": 121, "90%": 259}, "percent_of_heat_by_the_lowest_three_branches_in_100_nm_grains": 57, "lattice_thermal_diffusivity_mm2_per_s": 3.7, "isochoric_heat_capacity_MJ_per_m3_K": 3.51, "heat_carriers": {"median_free_path_nm": 34, "median_speed_km_per_s": 3.9, "median_lifetime_ps": 7.2, "percent_of_heat_capacity_that_carries_half_the_heat": 1.1}, "frequency_below_which_heat_is_carried_cm-1": {"50%": 99, "90%": 231}, "percent_of_heat_by_frequency_cm-1": {"0 to 50": 16, "50 to 100": 35, "100 to 150": 26, "150 to 200": 9, "200 to 250": 7, "250 to 300": 3, "over 300": 4}, "percent_of_heat_by_branch": {"1": 31, "2": 17, "3": 21, "4": 4, "5": 7, "6": 2, "7 to 54": 20}, "modes_that_carry_the_most_heat": [{"branch": 3, "at": "q = (1/9, 0, 1/5)", "equivalent_wavevectors": 8, "frequency_cm-1": 83, "speed_km_per_s": 7.6, "lifetime_ps": 14, "percent_of_heat": 4.6}, {"branch": 3, "at": "q = (0, 0, 1/5)", "equivalent_wavevectors": 2, "frequency_cm-1": 62, "speed_km_per_s": 8.5, "lifetime_ps": 37, "percent_of_heat": 3.8}, {"branch": 3, "at": "q = (1/9, 0, 0)", "equivalent_wavevectors": 4, "frequency_cm-1": 53, "speed_km_per_s": 6.5, "lifetime_ps": 25, "percent_of_heat": 3.5}, {"branch": 1, "at": "q = (1/9, 0, 0)", "equivalent_wavevectors": 4, "frequency_cm-1": 35, "speed_km_per_s": 4.2, "lifetime_ps": 58, "percent_of_heat": 3.5}, {"branch": 1, "at": "q = (1/9, 0, 1/5)", "equivalent_wavevectors": 8, "frequency_cm-1": 43, "speed_km_per_s": 3.9, "lifetime_ps": 37, "percent_of_heat": 3.1}, {"branch": 1, "at": "q = (1/9, 1/9, 1/5)", "equivalent_wavevectors": 8, "frequency_cm-1": 44, "speed_km_per_s": 3.5, "lifetime_ps": 35, "percent_of_heat": 2.2}, {"branch": 1, "at": "q = (2/9, 1/9, 1/5)", "equivalent_wavevectors": 16, "frequency_cm-1": 68, "speed_km_per_s": 4.3, "lifetime_ps": 13, "percent_of_heat": 2.0}, {"branch": 5, "at": "q = (1/9, 0, 2/5)", "equivalent_wavevectors": 8, "frequency_cm-1": 133, "speed_km_per_s": 7.5, "lifetime_ps": 7.2, "percent_of_heat": 1.8}], "heat_capacity_weighted_anharmonic_linewidth_percent_of_frequency": 1.9, "cubic_forces_at_classical_thermal_displacements_percent_of_harmonic": 17, "four_phonon_percent_of_heat_carrying_phonons_scattering": 7, "tunnelling_percent_of_conductivity": 6}, "structure": {"cell": {"a": 4.57, "c": 9.261}, "sites": [["Ga", "2a", 0, 0, 0], ["Ru", "2a", 0, 0, 0.3334], ["Sb", "2a", 0, 0, 0.6668], ["O", "4c", 0.1922, 0.1922, 0.1643], ["O", "4c", 0.1949, 0.1949, 0.4994], ["O", "4c", 0.1956, 0.1956, 0.8336]], "relaxed_in": "r²SCAN", "starting_structure": "a calculated one from the Alexandria database"}, "ground_state": {"method": "r²SCAN", "program": "dft", "energy_above_hull_meV_per_atom": 9, "magnetic_order": "antiferromagnetic"}, "notes_on_the_results": {"notes": ["The conductivity would be 7% higher without four-phonon scattering, and 1% higher in the relaxation-time approximation.", "Our own correction for the longest sound waves, which phono3py's mesh samples poorly, gives 12% of the conductivity.", "The grains' walls are taken to scatter every phonon. The conductivity in grains includes 0.73 W/(m K) of tunnelling, which was calculated again with the walls' scattering added to the modes' widths. The values by axis within one grain include tunnelling.", "Tunnelling isn't calculated again for the mean values without four-phonon scattering and with one isotope of each element, but is held at 0.72 W/(m K).", "By the fitted force constants, the lowest optical mode at Γ is 125 cm⁻¹, moving the atoms mostly perpendicular to c, with 61% of its kinetic energy on Sb and 23% on Ga; and the lowest mode of the waves that double the cell, at Z, is 72 cm⁻¹, moving the atoms mostly perpendicular to c, with 37% of its kinetic energy on Sb, 23% on Ru, 21% on O and 20% on Ga. A mode can be low because its atoms are heavy, so these shares needn't show which atom is held most loosely.", "A separate calculation of its harmonic spectrum, by frozen waves, found no imaginary mode at its own wavevectors.", "The remaining notes are on the crystal's structure and ground state.", "Without a U, the gap in r²SCAN of a compound with moments on an open d shell can be several times too narrow."]}, "run_times": {"this_property": ["Drawing of randomly displaced supercells: 4 s on 4 vCPUs (AMD EPYC).", "r²SCAN single point, 44 runs (spin-polarised): from 36 s (108 atoms, 6 k-points) to 4.2 min (180 atoms, 12 k-points) on 16 vCPUs (AMD EPYC), summing to 61 min.", "PBEsol+U single point, 2 runs (36 atoms, 32 k-points, spin-polarised): 18 to 22 s each on 4 vCPUs (AMD EPYC).", "PBEsol+U single point (36 atoms, 100 k-points, spin-polarised): 27 s on 16 vCPUs (Intel Xeon).", "PBEsol+U search for the lowest filling of the orbitals (36 atoms, 9 k-points, spin-polarised, light settings): 87 s on 4 vCPUs (AMD EPYC).", "PBEsol+U relaxation (36 atoms, 32 k-points, spin-polarised, 5 steps): 19 s on 16 vCPUs (AMD EPYC).", "PBEsol+U single point with band energies, 2 runs (36 atoms, 100 k-points, spin-polarised): 39 s (bands at 24 k-points) and 45 s (bands at 41 k-points) on 16 vCPUs (AMD EPYC).", "PBEsol+U DFPT permittivity and Born charges with their ground state (36 atoms, 36 k-points, further k-points of its own for the field's response, spin-polarised): 98 s on 16 vCPUs (AMD EPYC).", "phono3py and FourPhonon, phonon Boltzmann transport with three-phonon scattering and randomly sampled four-phonon processes, after a fit of force constants to given forces (18 atoms, 405 three-phonon q-points): 3.2 min on 16 vCPUs (AMD EPYC).", "Together these used 18 vCPU-hours."]}}